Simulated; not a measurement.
{"property": "core-level binding energies and their shifts (XPS)", "surface": "bare anatase TiO₂(101)", "species": "AlEt3 (triethylaluminium), adsorbed whole. Its Al is bonded to 1 O of the surface; 1 of its C is bonded to 1 Ti of the surface; 1 of its H is bonded to 1 Ti of the surface.", "structure_from": "r²SCAN+rVV10 in our DFT code relaxed it, after a search with a learned potential. It's the lowest structure found in which the adsorbate stays whole, but the search also met a lower product of a reaction. In that functional it lies at -2.02 eV from the clean slab and the free adsorbate.", "series": ["Core levels after adsorption of compounds of Al on bare anatase TiO₂(101), changing the ligands", "Core levels after adsorption of AlEt3 on bare oxides, changing the oxide"], "slab": "The slab was cut from the bulk crystal, with 4 corrugated layers, of which the lowest is held. Its back is bare and relaxed. Here its cell has 96 O, 48 Ti, Al, 6 C and 15 H in all, on 1.16 nm², which makes 0.86 of the added species per nm².", "definition": "A binding energy is the energy that takes one electron out of that atom's core shell, with the other electrons relaxed and the nuclei held, as in the main line of an X-ray photoelectron spectrum (XPS). It counts from the clean face's vacuum level, with the substrate's own lines held where they are on the clean face, as spectra are aligned in practice. A measured spectrum counts from the sample's Fermi level, and so lies several eV lower, so it's the distances between the lines here, the substrate's included, that compare with one. A shift is this line less the other, so that a positive one is a higher binding energy. Its initial-state part is the change in the depth of the shell's Kohn–Sham level without a hole, and its final-state part is the rest, which is negative where the hole is better screened. Satellites, multiplets and vibrations are left out.", "method": "Plane-wave PAW DFT in VASP 6.6.1, in r²SCAN, HSE06 and PBEsol, all on that one structure, with a cutoff of 450 eV, real-space projectors, Gaussian smearing of 0.05 eV, the Γ point, and the Coulomb kernel cut off across the vacuum. The PAW files are O, Ti_sv, Al_GW, C and H. Each energy is the difference of two self-consistent total energies, with and without the hole (ΔSCF). The hole is spherical and has no spin, and the rest of the core is frozen. The runs have no spin. The electron leaves the slab. Our own classical correction turns the thin slab, with a hole in every cell, into a thick solid with one hole. It treats the hole as a charge in a layered dielectric (after Komsa and Pasquarello, Phys. Rev. Lett. 110, 095505, 2013), whose permittivity is the slab's own answer to a field in r²SCAN. With a hole the bands' fillings are held, with few or no empty bands, so VASP's warnings of too few bands and of their order are expected. The energy is minimised until a step gains under 3 meV, or for at most 16 steps (twice, if those still gain over 30), in PBEsol from the ground state's orbitals, and then in each other functional from the last one's. That aims at the state which grows out of the ground state, though where the hole pulls an empty level down, electrons can drift into it. Charges are Bader's, from critic2, and count the hole's own. They're only a rough guide to a shift, since a hole makes its atom's basin swell, and the border between two atoms of one element moves easily. So a species' gain of Bader electrons overstates what the hole draws from the slab, most of all where its atom is bonded to the surface. A bond here is a distance within about 0.4 Å of the sum of two covalent radii.", "scale": "The calculation gives only differences, so each functional is made to match one measured line of each element, which no shift depends on: Al 2p3/2 at 72.7 eV from the Fermi level in aluminium (as given by Preobrajenski et al., 2021), with HSE06 made to match r²SCAN on AlCl3 gas instead; C 1s at 290.84 eV in CH4 gas (as given by Wang and Chong, 2025); Ti 2p3/2 at 453.8 eV from the Fermi level in titanium (as given by the X-Ray Data Booklet), with HSE06 made to match r²SCAN on TiCl4 gas instead; O 1s at 539.9 eV in H2O gas (as given by Ozaki et al., 2016). ", "known_errors": "Our lab check was on OH, water and small molecules on oxides, half of them on TiO₂. r²SCAN missed 14 measured shifts between two lines of one element in one sample by 0.30 eV on average, or 11% of their mean size (HSE06 by 0.31 eV and PBEsol by 0.29 eV), and by 1.1 at most, and had the right sign in 14 of the 14 of 0.2 eV or more. It missed 4 distances between lines of unlike elements by 0.34 eV on average, or 0.16% (HSE06 by 0.26 eV and PBEsol by 0.53 eV), and by 0.5 at most. That met our own marks. It had no case like this one, with such a species on this sort of substrate, so these values' errors may be larger. A transition metal's own line in a compound is less sure: r²SCAN missed 6 measured shifts of Ti, Cr, Fe and Co between gases by 0.45 eV on average, or 18% (HSE06 by 0.30 eV). The scale of Al and Ti is set in a metallic crystal, and carries over to other materials less well. On such scales r²SCAN's binding energies of gases were off from measurements by -0.1 to +0.1 eV for Sn, -1.2 to -0.3 eV for Ti, -1.1 to -0.3 eV for Cr, +0.3 to +0.4 eV for Fe and +0.2 to +0.9 eV for Co (at most 0.3%), and no other element was tested. A distance between such a line and another element's has that error too, and shifts between like compounds should be surer. On the molecules by which we chose the PAW files, r²SCAN's shifts differed on average from those of all-electron PySCF, whose whole core relaxes, by 0.15 eV for Al (6%; 6 molecules; 0.09 eV in the final-state part alone), 0.05 eV for C (1%; 10 molecules; 0.03 eV in the final-state part alone), 0.09 eV for Ti (3%; 3 molecules; 0.10 eV in the final-state part alone) and 0.03 eV for O (2%; 8 molecules; 0.05 eV in the final-state part alone). In tests on a few insulators and semiconductors, a line moved by 0.03 eV on average and 0.16 at most with the holes twice as far apart, at the same coverage (21 holes, in PBEsol); by 0.03 eV on average and 0.10 at most with a thicker slab (9 holes, in PBEsol); by 0.01 eV on average and 0.08 at most with a finer k-mesh (15 holes, in PBEsol); by 0.03 eV on average and 0.13 at most with a cutoff of 600 eV and exact projectors (9 holes, in r²SCAN). Between our thin slabs of one compound, the distance of the substrate's own lines from each other varies by up to about 0.4 eV (0.7 in SrTiO₃). No shift of a surface species from a free molecule was checked against measurements, and such a one also has the error of the face's vacuum level. The lines are for this coverage, and include the field of the species in the other cells. In three PBEsol tests outside metals, a quarter of the coverage moved a line by 0.14 to 0.37 eV, or 14 to 27% of the species' change to the vacuum level. A line also depends on its structure: bonds 0.02 Å shorter moved one molecule's Hf 4f by 0.22 eV.", "substrate": {"about": "Its own lines are of a hole on one atom near the clean slab's middle, which is only 6 Å under its outermost atoms, moved by their initial-state shifts to the mean of that element's atoms there.", "binding_energy_eV": {"Ti 2p3/2": {"r²SCAN": 463.4, "HSE06": 463.7, "PBEsol": 462.98}, "O 1s": {"r²SCAN": 535.58, "HSE06": 535.64, "PBEsol": 535.67}}, "electronic_permittivity_in_the_slab's_middle_in_r²SCAN": 5.4, "change_of_the_vacuum_level_from_the_clean_face's_in_r²SCAN_eV": -0.1}, "lines": [{"line": "Al 2p3/2", "atom": "Al1", "which_is": "Al in AlEt3, bonded to 3 C, and to O of the surface", "atoms_like_it_with_itself": 1, "bond_lengths_ang": {"C": [1.97, 1.98, 2.1], "surface O": [1.82]}, "height_over_the_clean_face's_outermost_heavy_atom_ang": 1.8, "binding_energy_eV": {"r²SCAN": 77.55, "HSE06": 77.5, "PBEsol": 77.47}, "shifts": [{"from": "free AlEt3's Al bonded to 3 C", "eV": {"r²SCAN": -1.35, "HSE06": -1.37, "PBEsol": -1.4}, "initial-state_part_in_r²SCAN_eV": 0.11, "final-state_part_in_r²SCAN_eV": -1.46}], "in_r²SCAN": {"bader_charge_without_and_with_the_hole_e": [2.31, 2.4], "species'_gain_of_bader_electrons_with_the_hole": 0.24, "correction_for_the_hole's_images_already_included_eV": 3.53}}, {"line": "C 1s", "atom": "C2", "which_is": "C in AlEt3, bonded to 2 H, C and Al, and to Ti of the surface", "atoms_like_it_with_itself": 1, "bond_lengths_ang": {"H": [1.1, 1.1], "C": [1.54], "Al": [2.1], "surface Ti": [2.46]}, "height_over_the_clean_face's_outermost_heavy_atom_ang": 1.7, "binding_energy_eV": {"r²SCAN": 288.75, "HSE06": 288.83, "PBEsol": 288.85}, "shifts": [{"from": "free AlEt3's C bonded to 2 H, C and Al", "eV": {"r²SCAN": -0.61, "HSE06": -0.57, "PBEsol": -0.63}, "initial-state_part_in_r²SCAN_eV": 1.04, "final-state_part_in_r²SCAN_eV": -1.65}], "in_r²SCAN": {"bader_charge_without_and_with_the_hole_e": [-0.66, -1.33], "species'_gain_of_bader_electrons_with_the_hole": 0.24, "correction_for_the_hole's_images_already_included_eV": 3.49}}, {"line": "C 1s", "atom": "C3", "which_is": "C in AlEt3, bonded to 2 H, C and Al", "atoms_like_it_with_itself": 2, "bond_lengths_ang": {"H": [1.1, 1.1], "C": [1.54], "Al": [1.97]}, "height_over_the_clean_face's_outermost_heavy_atom_ang": 2.6, "binding_energy_eV": {"r²SCAN": 288.12, "HSE06": 288.17, "PBEsol": 288.25}, "shifts": [{"from": "free AlEt3's C bonded to 2 H, C and Al", "eV": {"r²SCAN": -1.24, "HSE06": -1.23, "PBEsol": -1.23}, "initial-state_part_in_r²SCAN_eV": -0.09, "final-state_part_in_r²SCAN_eV": -1.15}], "in_r²SCAN": {"bader_charge_without_and_with_the_hole_e": [-0.63, -1.3], "species'_gain_of_bader_electrons_with_the_hole": 0.14, "range_of_the_like_atoms'_initial-state_shifts_from_this_one_eV": [0.0, 0.06], "correction_for_the_hole's_images_already_included_eV": 3.67}}, {"line": "C 1s", "atom": "C4", "which_is": "C in AlEt3, bonded to 3 H and C", "atoms_like_it_with_itself": 3, "bond_lengths_ang": {"H": [1.09, 1.09, 1.1], "C": [1.54]}, "height_over_the_clean_face's_outermost_heavy_atom_ang": 2.1, "binding_energy_eV": {"r²SCAN": 289.49, "HSE06": 289.51, "PBEsol": 289.48}, "shifts": [{"from": "free AlEt3's C bonded to 3 H and C", "eV": {"r²SCAN": -0.86, "HSE06": -0.84, "PBEsol": -0.89}, "initial-state_part_in_r²SCAN_eV": 0.5, "final-state_part_in_r²SCAN_eV": -1.36}], "in_r²SCAN": {"bader_charge_without_and_with_the_hole_e": [-0.01, -1.07], "species'_gain_of_bader_electrons_with_the_hole": 0.11, "range_of_the_like_atoms'_initial-state_shifts_from_this_one_eV": [-0.07, 0.02], "correction_for_the_hole's_images_already_included_eV": 3.6}}, {"line": "Ti 2p3/2", "atom": "Ti5", "which_is": "surface Ti bonded to 5 O and H, and to C of the species", "atoms_like_it_with_itself": 1, "bond_lengths_ang": {"O": [1.88, 1.95, 1.95, 1.96, 1.98], "H": [2.2], "species C": [2.46]}, "height_over_the_clean_face's_outermost_heavy_atom_ang": -0.7, "doubt": "Its energy was slow to settle, probably as electrons drifted into a level that the hole pulls down. So every functional's value may include some or all of that transfer, and a measured line may be split, or lie higher. ", "binding_energy_eV": {"r²SCAN": 463.07, "HSE06": 463.37, "PBEsol": 462.73}, "shifts": [{"from": "the substrate's own line", "eV": {"r²SCAN": -0.33, "HSE06": -0.33, "PBEsol": -0.26}, "initial-state_part_in_r²SCAN_eV": -0.03, "final-state_part_in_r²SCAN_eV": -0.3}], "in_r²SCAN": {"bader_charge_without_and_with_the_hole_e": [2.27, 2.0], "correction_for_the_hole's_images_already_included_eV": 3.38}}, {"line": "O 1s", "atom": "O6", "which_is": "surface O bonded to 2 Ti, and to Al of the species", "atoms_like_it_with_itself": 1, "bond_lengths_ang": {"Ti": [1.87, 1.95], "species Al": [1.82]}, "height_over_the_clean_face's_outermost_heavy_atom_ang": 0.0, "binding_energy_eV": {"r²SCAN": 535.87, "HSE06": 535.9, "PBEsol": 535.93}, "shifts": [{"from": "the substrate's own line", "eV": {"r²SCAN": 0.29, "HSE06": 0.26, "PBEsol": 0.26}, "initial-state_part_in_r²SCAN_eV": -0.1, "final-state_part_in_r²SCAN_eV": 0.39}], "in_r²SCAN": {"bader_charge_without_and_with_the_hole_e": [-1.3, -0.82], "correction_for_the_hole's_images_already_included_eV": 3.28}}], "agreement_of_the_functionals": {"shifts_whose_sign_they_agree_on": 6, "shifts_whose_sign_they_disagree_on": 0, "their_mean_span": "0.05 eV, or 6% of the shifts' mean size"}, "clean_face's_top_atoms'_binding_energies_in_r²SCAN_eV": ["O bonded to 2 Ti, 0.0 Å deep: 535.58", "Ti bonded to 5 O, 0.9 Å deep: 463.26", "O bonded to 3 Ti, 0.6 Å deep: 535.92", "Ti bonded to 6 O, 1.4 Å deep: 463.46", "O bonded to 3 Ti, 1.4 Å deep: 535.66", "O bonded to 3 Ti, 2.4 Å deep: 536.18"], "structure": {"about": "In Å, with z along the outward normal. The atoms with lines are numbered, and the rest of the species and the slab's nearest atoms follow.", "cell_ang": [[11.325, 0.0, 0.0], [0.0, 10.247, 0.0], [0.0, 0.0, 27.0]], "atoms": ["Al1 0.00 0.00 0.00", "C2 -0.05 -2.10 -0.16", "C3 1.72 0.61 0.76", "C4 -1.89 2.22 0.30", "Ti5 0.00 -1.43 -2.54", "O6 0.02 0.37 -1.78", "C -1.28 -2.54 0.65", "H -1.20 -3.59 0.94", "H -1.40 -1.95 1.56", "H -2.20 -2.43 0.07", "H 0.13 -2.90 -0.90", "H 0.86 -2.20 0.44", "C -1.64 0.78 0.77", "H -2.08 2.20 -0.78", "H -2.78 2.68 0.75", "H -1.04 2.88 0.49", "H -1.55 0.78 1.87", "H -2.53 0.18 0.55", "C 2.04 2.07 0.40", "H 2.03 2.18 -0.70", "H 1.32 2.77 0.81", "H 3.04 2.39 0.73", "H 1.70 0.51 1.85", "H 2.54 -0.03 0.41", "Ti 0.01 1.45 -3.31", "O 0.00 -0.40 -4.11", "O -1.90 -1.86 -2.49", "O 1.91 -1.86 -2.47", "O 0.01 -3.27 -3.27", "Ti -1.88 -6.48 -2.67", "O -1.88 1.82 -3.28", "Ti 1.90 -6.47 -2.67", "O 3.79 0.25 -1.84", "O 1.90 1.83 -3.27", "O -3.77 -6.98 -2.49", "O -3.76 0.25 -1.84", "O 3.79 -6.98 -2.48", "O 1.88 -4.85 -1.83", "O 0.01 -6.97 -2.50", "O -1.86 -4.85 -1.83", "Ti -1.89 -3.70 -3.26", "Ti 1.91 -3.70 -3.26", "Ti -3.76 1.43 -3.26", "Ti 3.78 1.43 -3.26", "Ti -3.78 -1.35 -2.70"]}, "run_times": ["the ground state of a slab in VASP, in PBEsol and then r²SCAN and then HSE06, with its answer to a field (166 atoms): 5,975 s on 16 vCPUs (AMD EPYC).", "a core hole of a slab in VASP, in PBEsol and then r²SCAN and then HSE06, 6 runs (166 atoms): 2,179 to 2,711 s each on 16 vCPUs (AMD EPYC, Intel Xeon)."]}